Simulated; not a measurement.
{"formula": "Co8RuS8", "space_group": "Fm-3m", "property": "magnetic ground state among collinear orders", "method": {"name": "r²SCAN", "program": "dft", "known_error": "On metals of V to Ni other than oxides and halides in our tests, it told rightly whether a magnet has a net moment or is an antiferromagnet in 82 of 96, made strong magnets' net moments 14% too large on average, and gave moments to 13 of 22 that have no magnetic order. Its competing phases and elements may have used one too. Put on one zero, their energies agreed within 0.13 meV per atom in nine of ten, but about one magnetic run in fifty ended in another state."}, "notes": ["The moments are spins alone, and a site's is that within a sphere whose radius is about 0.4 of its atom's shortest bond.", "r²SCAN puts the magnetic metals Cr, Fe and Co too low in energy beside many of their compounds, so this crystal's energy above the hull may be too high."], "caution": "Some of these results are doubtful; see the notes after them.", "values": {"magnetic_order": "antiferromagnetic", "kind_of_order_is_decided_in_this_method": true, "net_moment_μB_per_formula_unit": 0.0, "site_moments_μB": {"Co": [0.63, -0.63]}, "list_of_orders": [{"order": "the ground state's order (spins opposed in 1/3 of the Co–Co pairs at 2.46 Å, 2/3 at 3.44 Å, 1/3 at 4.23 Å and all at 4.26 Å)", "energy_meV_per_magnetic_atom": -5.8}, {"order": "spins opposed in none of the Co–Co pairs at 2.46 Å, half at 3.44 Å, all at 4.23 Å and all at 4.26 Å (0.4 μB on only 5/8 of the Co)", "energy_meV_per_magnetic_atom": 0.0}, {"order": "spins opposed in none of the Co–Co pairs at 2.46 Å, half at 3.44 Å, all at 4.23 Å and all at 4.26 Å (0.3 μB on only 5/8 of the Co)", "energy_meV_per_magnetic_atom": 0.0}, {"order": "parallel spins (0.1 μB on Co)", "energy_meV_per_magnetic_atom": 0}, {"order": "spins opposed in all of the Co–Co pairs at 2.46 Å, 2/3 at 3.44 Å, 1/3 at 4.23 Å and all at 4.26 Å (0.4 μB on Co)", "energy_meV_per_magnetic_atom": 1.8}]}, "structure": {"cell": {"a": 9.826}, "sites": [["Co", "32f", 0.3748, 0.3748, 0.3748], ["Ru", "4a", 0, 0, 0], ["S", "8c", 0.25, 0.25, 0.25], ["S", "24e", 0.2403, 0, 0]], "relaxed_in": "r²SCAN", "starting_structure": "a calculated one from the Materials Project"}, "ground_state": {"method": "r²SCAN", "program": "dft", "energy_above_hull_meV_per_atom": 17}, "notes_on_the_results": {"notes": ["By their coarse meshes of k-points, the list's energies can be several meV off.", "Spins are opposed in 1/3 of the Co–Co pairs at 2.46 Å and in 2/3 at 3.47 Å. DFT often gives a metal weak moments that the real one lacks, so this one's may not be real.", "This is the lowest state found from 27 collinear starts. The list's distances and energies, per Co, are from rougher runs with fewer k-points, on the structure relaxed from parallel spins. With the two compared states relaxed and with the full k-points, this state lies 8.8 meV per Co below parallel spins. The list leaves out further states, from 0.0 up.", "In its magnetic order, a distortion strains the crystal by up to 0.3%, which is averaged out in the structure that is given."]}}